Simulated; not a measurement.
{"material": "amorphous Ta₅₃Nb₄₇ oxide", "nominal_atomic_percent": {"Nb": 13.43, "O": 71.43, "Ta": 15.14}, "how_its_cells_were_made": "The learned potential PET-MAD-S 1.6 cooled 6 melts of about 98 atoms (starting temperature 3800 to 4400 K) at 83 to 98 K/ps, with its pressure corrected to DFT's, to 45% of their starting temperature, and then to 300 K in a few ps. VASP, in r²SCAN+rVV10 without spin, then relaxed each glass's atoms and volume at 0 K. Springs kept the hot anions from pairing. So fast a quench leaves more disorder than a real glass has, and the composition may really crystallise or unmix.", "cell": "Number 6 of 6. One cell's values scatter about the glass's.", "atoms_in_the_cell": {"Nb": 13, "O": 70, "Ta": 15}, "structure": {"method": "A learned potential's quench, last relaxed in r²SCAN+rVV10 by our DFT code.", "cubic_cell_side_angstrom": 11.631, "positions_angstrom": {"Nb": [[2.25, 11.54, 3.22], [3.78, 8.35, 4.17], [5.85, 3.75, 3.95], [7.41, 9.23, 4.36], [10.81, 6.56, 0.82], [2.22, 2.27, 0.28], [6.77, 3.63, 9.16], [10.0, 4.21, 9.69], [9.19, 1.23, 9.94], [5.13, 6.35, 10.93], [5.58, 0.9, 11.13], [10.81, 1.33, 4.65], [3.54, 7.3, 7.38]], "O": [[7.56, 4.21, 5.62], [2.35, 3.56, 1.59], [10.33, 3.84, 6.51], [6.06, 4.95, 7.86], [7.29, 8.52, 2.41], [3.08, 5.67, 6.47], [0.38, 6.37, 6.07], [10.13, 8.42, 6.8], [10.01, 11.32, 10.65], [5.56, 9.02, 4.68], [7.26, 10.9, 3.5], [5.27, 7.19, 6.59], [10.79, 3.27, 3.9], [5.19, 5.02, 5.23], [9.05, 6.4, 1.78], [2.36, 6.56, 8.8], [1.36, 4.66, 3.77], [4.34, 11.63, 3.37], [3.73, 1.32, 11.19], [6.94, 2.5, 7.6], [0.07, 4.87, 9.13], [9.37, 8.68, 4.08], [7.45, 9.15, 11.39], [7.25, 6.94, 4.43], [2.43, 0.34, 5.06], [1.41, 3.77, 6.0], [3.37, 6.55, 3.96], [6.33, 1.92, 3.99], [6.99, 4.65, 2.77], [2.65, 9.63, 3.54], [11.25, 4.79, 1.63], [2.6, 0.84, 1.69], [0.69, 10.66, 2.37], [5.96, 1.67, 1.25], [5.77, 10.87, 1.11], [11.31, 7.87, 2.01], [5.13, 10.94, 10.11], [0.81, 6.32, 11.39], [6.35, 5.06, 10.47], [10.62, 2.52, 10.29], [8.65, 4.35, 8.28], [0.8, 1.55, 3.46], [7.93, 9.8, 6.09], [6.17, 6.75, 1.01], [3.51, 5.6, 11.09], [10.19, 5.97, 4.44], [4.61, 8.52, 2.33], [2.92, 8.31, 5.95], [9.02, 1.75, 5.3], [9.68, 9.97, 1.4], [4.99, 7.12, 9.19], [7.95, 6.95, 7.28], [3.64, 9.14, 8.3], [2.69, 1.58, 7.79], [9.25, 1.47, 8.11], [8.25, 3.04, 10.29], [9.15, 9.35, 9.18], [10.39, 11.27, 4.0], [0.4, 2.17, 0.89], [4.83, 8.44, 11.22], [9.76, 5.4, 11.0], [2.04, 3.52, 10.46], [0.18, 1.29, 6.14], [10.2, 8.0, 11.26], [5.62, 2.42, 9.94], [0.28, 8.79, 4.37], [4.26, 4.02, 3.18], [6.62, 9.2, 8.33], [3.65, 2.93, 5.34], [7.48, 0.61, 10.58]], "Ta": [[10.84, 9.68, 2.88], [1.68, 5.37, 10.06], [5.95, 0.49, 2.78], [3.07, 4.72, 4.86], [9.25, 9.58, 11.16], [8.57, 2.91, 6.71], [11.43, 4.71, 5.29], [5.9, 8.99, 1.11], [5.1, 9.22, 9.38], [2.18, 1.9, 6.18], [0.54, 3.38, 2.4], [10.79, 7.64, 5.24], [8.39, 8.76, 7.62], [7.42, 6.5, 2.52], [6.63, 5.87, 6.37]]}}, "density": {"method": "The volume that VASP's r²SCAN+rVV10 gave after the learned potential's quench.", "known_error": "It was 4% from the measured density (root mean square) in 45 oxide glasses and dense films.", "g_per_cm3": 5.32}, "thermal_conductivity": {"method": "Calculated by the harmonic theory of Allen and Feldman, in r²SCAN+rVV10 without spin, by our plane-wave PAW DFT code. That relaxed the cell's atoms again at its volume, to 0.003 eV/Å, and found its force constants by perturbation theory, at 500 eV and Γ. They were interpolated to 4×4×4 wavevectors, with the long-ranged forces of the Born charges. A mode's diffusivity sums its couplings to the others by the heat flux, and we gave that sum's delta function a Gaussian's standard deviation of 1.1 meV, which is four spacings of the lower half of the modes. The modes have Bose–Einstein statistics, and the structure is frozen at every temperature. Anharmonicity, the long free paths of sound waves, any electrons' heat and a film's interfaces are left out.", "known_error": "It usually reads low, and it failed its check on films. For about 55 bulk oxide glasses at room temperature, it gave a median 0.8 of the measured value, and 0.65 to 1.1 for eight in ten. About a quarter of those were measured as diffusivities, which we multiplied by our own heat capacities. For 19 oxide and nitride films the median was 0.8 too, but that range was 0.5 to 1.6, and it predicted the changes between one laboratory's films no better than assuming none. In–Zn and In–Ga–Zn oxides read 0.45 to 0.75, and no oxide of Hf or Zr could be checked. Other temperatures are nearly unchecked, and the cold values can be much lower still, as Si₃N₄'s was at 100 K.", "at_300_k_w_per_m_k": 0.587, "along_x_y_and_z_at_300_k_w_per_m_k": [0.578, 0.597, 0.586], "by_temperature_w_per_m_k": {"100 K": 0.314, "150 K": 0.419, "200 K": 0.493, "250 K": 0.547, "300 K": 0.587, "400 K": 0.64, "500 K": 0.67, "600 K": 0.689}}, "dielectric_response": {"method": "Perturbation theory in r²SCAN+rVV10 by our DFT code, on a shifted 2×2×2 mesh, with the ions' part from the harmonic modes at Γ. One soft mode can dominate that part in a cell.", "known_error": "These weren't themselves checked against measurements. In 356 oxide cells both constants were a median 2% above those of a method in VASP, whose static constant erred by about 25% against measured oxides. That one was 1.6 to 1.8 times too high for five of nine films with much La or Zr, and only 0.4 to 0.6 of the four highest measured constants, those of Nb₂O₅, SrTa₂O₆, LaLuO₃ and a bismuth borate.", "electronic_dielectric_constant": 3.96, "static_dielectric_constant": 20.7, "mean_born_charges_e": {"Nb": 6.21, "O": -2.43, "Ta": 5.97}}, "run_times": ["r²SCAN+rVV10 relaxation, perturbation theory with a field and Allen–Feldman sums in our DFT code (98 atoms): 598 s on 16 vCPUs (AMD EPYC)."]}